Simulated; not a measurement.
{"formula": "Ti4C2BiS", "space_group": "P-6m2", "property": "electric field gradients and quadrupole couplings", "method": {"name": "r²SCAN", "program": "dft", "known_error": "In our tests on 74 crystals, 83 quadrupole couplings of various elements lay typically 10% from the measured ones, and within 25% four times in five, though small ones can be far off."}, "notes": ["The gradients are for atoms at rest. Vzz is the tensor's principal value of largest size. A coupling is the size of eQVzz/h, for the isotope's tabulated quadrupole moment Q (Stone, IAEA, INDC(NDS)-0833, 2021, and for Bi arXiv:2503.19488). A site's number counts its element's sites in the structure's order. The gradients are calculated with harder PAW data than usual, which can change the gradients at elements other than Bi by about a tenth.", "Spin–orbit coupling is left out, which can move the gradients at and beside Bi. In our tests it moved some heavy elements' by next to nothing, and Bi's in Bi₂Se₃ by over half."], "caution": "Some of these results are doubtful; see the notes after them.", "values": {"sites": {"Ti1": {"Vzz_1e21_V_per_m2": 0.41, "asymmetry": 0.0, "isotope": "49Ti", "quadrupole_coupling_size_MHz": 2.42, "highest_NQR_line_MHz": 0.518}, "Ti2": {"Vzz_1e21_V_per_m2": 3.12, "asymmetry": 0.0, "isotope": "49Ti", "quadrupole_coupling_size_MHz": 18.6, "highest_NQR_line_MHz": 3.99}, "C": {"Vzz_1e21_V_per_m2": 0.32, "asymmetry": 0.0}, "Bi": {"Vzz_1e21_V_per_m2": -60.8, "asymmetry": 0.0, "Vzz_axis": "along c", "isotope": "209Bi", "quadrupole_coupling_size_MHz": 621, "highest_NQR_line_MHz": 103}, "S": {"Vzz_1e21_V_per_m2": 1.63, "asymmetry": 0.0, "isotope": "33S", "quadrupole_coupling_size_MHz": 2.73, "highest_NQR_line_MHz": 1.37}}}, "structure": {"cell": {"a": 3.241, "c": 12.457}, "sites": [["Ti", "2g", 0, 0, 0.3645], ["Ti", "2h", "1/3", "2/3", 0.1913], ["C", "2i", "2/3", "1/3", 0.2746], ["Bi", "1a", 0, 0, 0], ["S", "1d", "1/3", "2/3", 0.5]], "relaxed_in": "r²SCAN", "starting_structure": "a calculated one from the Open Quantum Materials Database"}, "ground_state": {"method": "r²SCAN", "program": "dft", "energy_above_hull_meV_per_atom": 35, "magnetic_order": "none"}, "notes_on_the_results": {"notes": ["At Bi, a coarser mesh of k-points changes the gradient by 7%.", "By Löwdin's projections, Bi's p orbital along the axis of Vzz holds 1.40 electrons, and the two across it 1.07 each on average. These counts move charge from anions to cations, so they compare only between sites with like neighbours, and to about 0.03 electron. In our tests such counts followed large changes of a gradient, but not always those of about 10%.", "At Ti1, Ti2, C and S, a coarser mesh of k-points may change the gradient by up to a quarter, or by 0.04 × 10²¹ V/m² where it is small."]}, "run_times": {"this_property": ["r²SCAN single point with electric field gradients (8 atoms, 4,375 k-points, 800 eV cutoff): 31 s on 16 vCPUs (AMD EPYC).", "r²SCAN single point with electric field gradients (8 atoms, 2,000 k-points, 800 eV cutoff): 53 s on 4 vCPUs (AMD EPYC).", "r²SCAN single point (8 atoms, 900 k-points): 26 s on 4 vCPUs (AMD EPYC).", "Together these used 14 vCPU-minutes."]}}